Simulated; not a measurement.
{"material": "amorphous HfAl₂O₅", "defect": "Al in place of Hf", "method": "These results are calculated by density functional theory, in the hybrid HSE06 unless a key names another functional. The film is modelled by 6 periodic cells, with no surface, which were chosen from 8 for a low energy and a wide gap. First the learned potential PET-MAD-S 1.6 quenched them from the melt at about 70 K/ps, with springs to keep hot anions from pairing. r²SCAN then aged each by keeping whichever of over 100 local disturbances lowered it, and r²SCAN+rVV10 relaxed it to zero stress. Plain r²SCAN then relaxed its atoms once more. Each site is a random Hf atom of a cell. The film only relaxes about the defect, and isn't melted or annealed with it, so an impurity that was there during growth may be bonded otherwise. Our plane-wave PAW DFT code relaxed each charge at fixed volume and spin, first in r²SCAN (500 eV) from distorted starts and from the neighbouring charges' structures, and then in HSE06 (450 eV) from the best of those, at the k-point (¼, ¼, ¼), with Γ too for the band edges. Spin–orbit coupling and zero-point motion are left out. Charged cells have Kumagai and Oba's correction, and vertical levels that of Gake et al., both in our own code, with the film's dielectric constants from perturbation theory in r²SCAN, at Γ in one to three of its cells.", "known_error": "In our tests, mostly on vacancies, H and main-group guests in oxides and nitrides, a site's thermodynamic level in HSE06 moved by 0.05 eV in VASP at the same structures (root mean square), by 0.2 in a cell four times as large, and by 0.2 with 60% more starts, which moved a mean of six sites by 0.1. Most hardly moved, and a few by 1 eV or more. Those starts moved HSE06's vertical levels by 0.4 eV, and formation energies in both HSE06 and r²SCAN by 0.2, apart from two sites in Si₃N₄. Where we compared them, HSE06's gaps of such cells lay from about 1.5 eV under measured ones (SiO₂ and AlN) to about 1 over (Nb₂O₅), so whether a level near an edge is in a real film's gap isn't settled.", "check_against_measurements": "In HSE06, eleven vertical levels in amorphous oxides were 0.9 eV from measured absorption, photoemission and detrapping energies (root mean square), which misses our bar of 0.6, though an absorption also has the attraction that these leave out. The error in a change was 1.2 eV, against 2.1 for predicting none. HSE06's thermodynamic levels in two silicate glasses failed against redox potentials in melts: under 80% of pairs were in order, and changes were worse than predicting none. A melt compensates each charge and these cells don't, and the errors follow the defect's charge, by about 1 eV for each unit.", "definitions": "A level is the Fermi level at which two relaxed charges are equal in energy, whatever barrier lies between them. A vertical level keeps the atoms of its first charge, and has no attraction between electron and hole. Each method's edges are its own highest filled and lowest empty levels of the same cell with nothing added. They can be tail states, and they and the film's own traps can lie on the miscoordinated atoms that a fast quench leaves. U is the level at which a charge gains an electron less that at which it loses one. It is given only at sites where every carrier is on or beside the defect, and the spin on the Al changes in both steps with no bond between anions made or broken, so its mean needn't be the difference of the mean levels. A carrier counts as spread if under about half of it lies in a sphere of 15 atoms' volume. So small a cell can't hold a shallow, hydrogen-like state. A state with no unpaired electron is spin-restricted. Each method has its own state of each charge, which is the lowest that it found, except that one with a spread carrier has to be 0.7 eV lower to count, and one with a carrier trapped elsewhere 0.5 eV. Charges that weren't tried can be lower, as the film itself can trap further carriers. A bond is any contact within 0.45 Å of the covalent radii's sum that no third atom bridges at over 80°. Formation energies have the Fermi level at the method's own valence edge, and exchange atoms with fcc Al and hcp Hf. They leave out what the glass itself gained, where undoing the defect shows a gain. If the Al held all the change, its formal valence would be the charge plus 4. An atom's spin or share is that in its Voronoi cell.", "charges_tried": ["0", "−1"], "site": "1 of 6", "place_angstrom": [6.68, 10.73, 10.71], "bonds_of_the_Hf_that_was_there_in_r2scan": "O at 1.94, O at 1.96, O at 2.04, O at 2.12, O at 2.15, O at 2.44 Å", "the_host_cells_atoms_by_number_of_bonds_in_r2scan": {"Al": {"4": 7, "5": 19, "6": 2}, "Hf": {"5": 1, "6": 4, "7": 8, "8": 1}, "O": {"2": 2, "3": 48, "4": 20}}, "structure_before_relaxing_made_from_the_r2scan_host": {"lattice_angstrom": [[10.701, 0.429, -0.087], [0.432, 10.55, 0.058], [-0.091, 0.06, 11.03]], "positions_angstrom": {"Al1": [8.18, 1.33, 3.96], "Al2": [1.84, 8.14, 5.42], "Al3": [6.03, 7.65, 1.26], "Al4": [7.5, 6.1, 3.25], "Al5": [4.05, 1.26, 1.24], "Al6": [1.04, 1.0, 4.58], "Al7": [5.02, 3.07, 10.17], "Al8": [5.67, 1.06, 7.17], "Al9": [3.54, 5.79, 11.49], "Al10": [9.41, 4.62, 0.32], "Al11": [4.93, 4.91, 3.36], "Al12": [7.87, 7.43, 9.69], "Al13": [9.04, 1.75, 6.68], "Al14": [6.92, 3.25, 7.72], "Al15": [5.75, 8.58, 8.24], "Al16": [3.57, 0.97, 8.9], "Al17": [7.53, 7.32, 6.59], "Al18": [1.52, 2.68, 6.97], "Al19": [4.56, 9.72, 5.93], "Al20": [3.55, 9.8, 3.42], "Al21": [8.38, 9.15, 2.15], "Al22": [6.75, 5.09, 10.49], "Al23": [5.56, 7.41, 4.66], "Al24": [1.27, 4.99, 5.55], "Al25": [7.17, 3.0, 2.05], "Al26": [10.53, 2.21, 2.16], "Al27": [9.54, 9.46, 4.95], "Al28": [5.02, 1.67, 4.08], "Hf29": [1.59, 10.29, 7.63], "Hf30": [3.28, 8.94, -0.15], "Hf31": [8.6, 4.65, 5.59], "Hf32": [10.26, 10.85, 10.45], "Hf33": [10.01, 4.77, 8.39], "Hf34": [0.98, 8.99, 2.26], "Hf35": [10.34, 6.63, 2.71], "Hf36": [1.98, 3.88, 2.41], "Hf37": [4.54, 4.37, 6.23], "Hf38": [2.85, 7.07, 8.22], "Hf39": [10.35, 7.93, 7.48], "Hf40": [1.39, 2.87, 10.62], "Hf41": [0.49, 6.99, 10.68], "O42": [7.77, 4.12, 0.75], "O43": [2.21, -0.12, 9.38], "O44": [5.91, 6.91, 2.87], "O45": [2.28, 8.47, 3.8], "O46": [3.92, 5.57, 7.66], "O47": [8.78, 2.19, 2.43], "O48": [4.36, 7.45, 0.81], "O49": [1.09, 3.23, 8.57], "O50": [11.25, 6.41, 8.71], "O51": [6.91, 9.18, 9.52], "O52": [6.84, 9.27, 1.28], "O53": [7.34, 1.5, 7.35], "O54": [7.25, 6.62, 4.98], "O55": [9.96, 6.26, 0.68], "O56": [0.4, 1.39, 6.24], "O57": [4.9, 4.82, 10.82], "O58": [1.22, 8.4, 8.51], "O59": [2.63, 2.28, 1.32], "O60": [0.47, 9.01, 6.15], "O61": [5.11, 2.75, 7.21], "O62": [5.61, 2.14, 0.77], "O63": [2.95, 10.68, 4.95], "O64": [8.56, 2.8, 5.08], "O65": [6.7, 4.52, 6.45], "O66": [4.15, 0.7, 2.89], "O67": [4.6, 5.9, 4.83], "O68": [1.1, 2.42, 3.57], "O69": [1.18, 7.02, 1.69], "O70": [2.02, 4.62, 0.33], "O71": [8.42, 10.05, 3.61], "O72": [3.07, 8.68, 6.64], "O73": [6.48, 3.74, 9.33], "O74": [4.26, 8.16, 9.1], "O75": [5.04, 10.22, 7.71], "O76": [9.79, 9.53, 1.17], "O77": [8.03, 0.95, 10.65], "O78": [5.19, 0.65, 5.5], "O79": [3.66, 5.06, 2.17], "O80": [6.91, 6.78, 0.01], "O81": [4.58, 10.53, 11.15], "O82": [8.78, 3.42, 7.53], "O83": [1.17, 5.21, 3.82], "O84": [10.11, 3.74, 10.13], "O85": [3.32, 2.5, 9.88], "O86": [9.06, 6.25, 7.04], "O87": [5.36, 1.34, 9.22], "O88": [10.69, 4.52, 6.23], "O89": [0.11, 0.19, 3.27], "O90": [10.96, 1.52, 0.46], "O91": [6.58, 1.87, 3.36], "O92": [1.4, 6.61, 6.29], "O93": [8.47, 5.59, 9.7], "O94": [8.94, 0.54, 5.42], "O95": [8.76, 8.59, 6.32], "O96": [2.52, 6.86, 10.29], "O97": [2.85, 9.69, 1.76], "O98": [2.57, 1.3, 7.43], "O99": [10.47, 8.35, 3.78], "O100": [6.9, 7.16, 8.23], "O101": [4.43, 3.36, 4.22], "O102": [6.62, 4.52, 2.99], "O103": [9.51, 8.24, 9.44], "O104": [2.5, 3.84, 6.05], "O105": [8.4, 7.4, 2.43], "O106": [5.84, 8.25, 6.37], "O107": [10.1, 0.73, 8.36], "O108": [1.08, 8.97, 11.05], "O109": [10.76, 3.94, 1.51], "O110": [9.09, 5.32, 3.73], "O111": [4.79, 8.92, 4.29], "Al112": [6.68, 10.73, 10.71]}}, "gap_in_hse06_ev": 5.98, "gap_in_r2scan_ev": 4.72, "levels": [{"charges": "0/−1", "above_valence_edge_in_hse06_ev": 1.32, "below_conduction_edge_in_hse06_ev": 4.66, "above_valence_edge_in_r2scan_ev": 0.56, "notes_on_hse06": ["Here the spin changes on the atoms beside the Al, and hardly on the Al itself."]}], "vertical_levels": [{"from_charge": "0", "to_charge": "−1", "above_valence_edge_in_hse06_ev": 3.42, "below_conduction_edge_in_hse06_ev": 2.56}], "states_in_hse06": [{"charge": "0", "unpaired_electrons": 1, "carriers": "on or beside the defect", "lowest_of_the_charges_tried_at_fermi_levels": "below 1.32 eV", "formation_energy_in_r2scan_ev": 3.75, "bonds_of_the_added_Al": "O at 1.75, O at 1.76, O at 1.88, O at 1.90, O at 1.93 Å", "atoms_with_most_spin": [{"atom": "O87", "spin": 0.62, "from_the_added_atom_angstrom": 1.9, "bonds": "Al at 1.90, Al at 1.93, Al at 2.04 Å"}, {"atom": "O81", "spin": 0.34, "from_the_added_atom_angstrom": 1.9, "bonds": "Al at 1.81, Al at 1.93, Hf at 2.24 Å"}], "other_minima": [{"uncorrected_energy_over_this_in_hse06_ev": 0.3, "unpaired_electrons": 1}, {"uncorrected_energy_over_this_in_hse06_ev": 0.62, "unpaired_electrons": 1}], "unpaired_electrons_tried_in_either_method": [1], "starts": {"HSE06": 3, "r²SCAN": 9}, "largest_force_ev_per_angstrom": 0.01, "relaxed_positions_of_atoms_that_moved_over_0.15_angstrom": {"Al7": [5.02, 3.11, 10.34], "Al8": [5.75, 1.0, 6.96], "Al16": [3.65, 1.11, 8.74], "Hf32": [10.08, 10.83, 10.52], "O43": [2.36, -0.05, 9.37], "O61": [5.03, 2.56, 7.4], "O62": [5.53, 2.42, 0.99], "O65": [6.63, 4.36, 6.48], "O77": [7.8, 0.67, 10.74], "O81": [4.79, 10.55, 11.19], "O87": [5.34, 1.2, 9.66], "Al112": [6.66, 10.42, 10.74]}}, {"charge": "−1", "unpaired_electrons": 0, "lowest_of_the_charges_tried_at_fermi_levels": "above 1.32 eV", "formation_energy_in_r2scan_ev": 4.31, "correction_included_in_hse06_ev": 0.43, "bonds_of_the_added_Al": "O at 1.77, O at 1.78, O at 1.92, O at 1.95, O at 1.99 Å", "unpaired_electrons_tried_in_either_method": [0], "starts": {"HSE06": 1, "r²SCAN": 7}, "largest_force_ev_per_angstrom": 0.043, "relaxed_positions_of_atoms_that_moved_over_0.15_angstrom": {"Hf32": [10.05, 10.81, 10.5], "O62": [5.6, 2.29, 0.88], "O77": [7.78, 0.67, 10.67], "Al112": [6.58, 10.52, 10.6]}}]}